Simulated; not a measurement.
{"formula": "Ca2Mn2C3", "space_group": "C2/m", "property": "plasma frequency and Fermi velocity", "method": {"name": "r²SCAN", "program": "The DFT code and BoltzTraP2 26.3.1", "known_error": "In our tests on 28 metals, its plasma frequencies missed the measured ones by 13% in the median and were mostly too high, most of all in the magnets Fe and FeSn, at 1.7 and 2.6 times the measured."}, "notes": ["BoltzTraP2 interpolated the bands from 307 irreducible k-points. The sums over the Fermi surface are at 300 K, without spin–orbit coupling. The plasma frequency is Drude's, unscreened. All electrons are taken to have one mean free path λ, which isn't calculated. Correlations that make electrons heavier are left out.", "These are the figures of the magnetic order that is given, and can change much with that order.", "The remaining notes are on the crystal's structure and ground state.", "r²SCAN can give a metal moments that are too large, or that the real one lacks, and can choose the wrong order."], "values": {"plasma_frequency_eV": 2.16, "rms_fermi_velocity_1e5_m_per_s": 2.74, "resistivity_times_mean_free_path_1e-16_ohm_m2": 30.5, "lowest_plasma_frequency_eV": 1.14, "highest_plasma_frequency_eV": 3.13, "resistivity_times_mean_free_path_along_best_axis_1e-16_ohm_m2": 15.3, "resistivity_times_mean_free_path_along_worst_axis_1e-16_ohm_m2": 90.2}, "structure": {"cell": {"a": 10.203, "b": 3.454, "c": 6.326, "beta": 124.11}, "sites": [["Ca", "4i", 0.4287, 0, 0.6643], ["Mn", "4i", 0.1991, 0, 0.0815], ["C", "2a", 0, 0, 0], ["C", "4i", 0.2057, 0, 0.7774]], "relaxed_in": "r²SCAN", "starting_structure": "a calculated one from the Alexandria database"}, "ground_state": {"method": "r²SCAN", "program": "dft", "energy_above_hull_meV_per_atom": 109, "magnetic_order": "antiferromagnetic"}, "notes_on_the_results": {"notes": ["The plasma frequency is 3.13 eV along b, 1.71 at 16° from a and 1.14 at 16° from the normal to the ab plane, with a root mean square of 2.16. On their own k-mesh, these sums have 0.31 states per eV and atom at the Fermi level.", "The resistivity times λ is 15.3 × 10⁻¹⁶ Ω m² along b, 45.1 at 19° from a and 90.2 at 19° from the normal to the ab plane, with a harmonic mean of 30.5."]}, "run_times": {"this_property": ["r²SCAN single point with band energies, 3 runs (14 atoms, 540 k-points, spin-polarised): from 29 s (bands at 132 k-points) to 51 s (bands at 307 k-points) on 16 vCPUs (AMD EPYC), summing to 2.0 min.", "BoltzTraP2, band interpolation and Boltzmann transport, 2 runs (14 atoms, 16 bands): 4 s (132 irreducible k-points) and 6 s (307 irreducible k-points) on 4 vCPUs (AMD EPYC).", "Together these used 33 vCPU-minutes."]}}